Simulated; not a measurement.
{"series": "H₂O splitting across the bonds of hydrogenated amorphous silicon nitride (SiN:H) with 20% H", "what_changes": "the bond", "about": "These values are gathered from the members' own records, and the series may have further members that aren't given here. A pair of members is compared in the methods that have both. The methods disagree on it if two put it in opposite orders, each by more than any stated margin, and it's otherwise too close to tell if one is within that margin. Signs are counted likewise. A percentage is null where the mean size is within the margin. Agreement between methods doesn't show that they're right.", "quantities": [{"quantity": "the lowest top over the free gas, in eV", "methods_and_checks": ["Plane-wave PAW DFT in VASP 6.6.1, at Γ, in periodic amorphous cells with no surface, which a learned potential quenched or annealed and DFT relaxed. The learned potential PET-MAD searched the bonds, and r²SCAN+rVV10 repeated a few. The other methods are single points at its structures. A molecule H–Y splits across a bond M–X, to give M–Y and X–H. It reacts, with no second one to help it, and energies have no zero-point term. A top is a path's highest saddle, and its barrier counts from the lowest minimum found before it, inside the film. A lowest value is among the few bonds that DFT repeated, and a typical one is a mean over about three near the potential's median. Energies over the free gas include the strain of making room in a cell of fixed volume, which a surface would spare, and which can outweigh the bonds' own energies in a dense film or for a large molecule. At a metal, Y usually ends among several cations, of which M is only one and needn't be the nearest, so a film's different bonds can give much the same products. In a silicate X may have no second Si, so that the reaction there cuts no bridge between two Si. These reactions missed our thin check against measurements: the lowest energies of reaction were about 1.1 eV (530%) too low, the measured ones lay between our lowest and typical ones, and one of three orders was wrong. In small molecules all four functionals put such tops about 0.2 eV (15%) under CCSD(T)'s, so their agreement doesn't bound the error. A typical value is also unsure by about 0.2 eV (11 to 27%), from the choice of bonds. In films with a metal, a harder search moved values by up to 0.4 eV (about half their size), and a large molecule's typical ones by far more."], "agreement": {"margin": 0.1, "all methods": {"on_each_pair's_order": {"agree": 1, "disagree": 0}}, "r²SCAN against r²SCAN+rVV10": {"on_each_pair's_order": {"agree": 1, "disagree": 0}, "mean_difference": 0.22, "mean_absolute_difference_as_percent_of_the_mean_size": 63.8}, "rev-vdW-DF2 against r²SCAN+rVV10": {"on_each_pair's_order": {"agree": 1, "disagree": 0}, "mean_difference": 0.125, "mean_absolute_difference_as_percent_of_the_mean_size": 36.2}, "PBE0-D3(BJ) against r²SCAN+rVV10": {"on_each_pair's_order": {"agree": 1, "disagree": 0}, "mean_difference": 0.065, "mean_absolute_difference_as_percent_of_the_mean_size": 18.8}}}, {"quantity": "the barrier at the bond with the lowest top, in eV"}, {"quantity": "the lowest energy of reaction, in eV", "methods_and_checks": ["Plane-wave PAW DFT in VASP 6.6.1, at Γ, in periodic amorphous cells with no surface, which a learned potential quenched or annealed and DFT relaxed. The learned potential PET-MAD searched the bonds, and r²SCAN+rVV10 repeated a few. The other methods are single points at its structures. A molecule H–Y splits across a bond M–X, to give M–Y and X–H. It reacts, with no second one to help it, and energies have no zero-point term. A top is a path's highest saddle, and its barrier counts from the lowest minimum found before it, inside the film. A lowest value is among the few bonds that DFT repeated, and a typical one is a mean over about three near the potential's median. Energies over the free gas include the strain of making room in a cell of fixed volume, which a surface would spare, and which can outweigh the bonds' own energies in a dense film or for a large molecule. At a metal, Y usually ends among several cations, of which M is only one and needn't be the nearest, so a film's different bonds can give much the same products. In a silicate X may have no second Si, so that the reaction there cuts no bridge between two Si. These reactions missed our thin check against measurements: the lowest energies of reaction were about 1.1 eV (530%) too low, the measured ones lay between our lowest and typical ones, and one of three orders was wrong. In small molecules all four functionals put such tops about 0.2 eV (15%) under CCSD(T)'s, so their agreement doesn't bound the error. A typical value is also unsure by about 0.2 eV (11 to 27%), from the choice of bonds. In films with a metal, a harder search moved values by up to 0.4 eV (about half their size), and a large molecule's typical ones by far more."], "agreement": {"margin": 0.1, "all methods": {"on_each_pair's_order": {"agree": 0, "disagree": 0, "too_close_to_tell": 1}}, "r²SCAN against r²SCAN+rVV10": {"on_each_pair's_order": {"agree": 0, "disagree": 0, "too_close_to_tell": 1}, "mean_difference": 0.155, "mean_absolute_difference_as_percent_of_the_mean_size": 10.3}, "rev-vdW-DF2 against r²SCAN+rVV10": {"on_each_pair's_order": {"agree": 0, "disagree": 0, "too_close_to_tell": 1}, "mean_difference": 0.2, "mean_absolute_difference_as_percent_of_the_mean_size": 13.2}, "PBE0-D3(BJ) against r²SCAN+rVV10": {"on_each_pair's_order": {"agree": 0, "disagree": 0, "too_close_to_tell": 1}, "mean_difference": 0.06, "mean_absolute_difference_as_percent_of_the_mean_size": 6.0}}}, {"quantity": "a typical top over the free gas, in eV", "methods_and_checks": ["Plane-wave PAW DFT in VASP 6.6.1, at Γ, in periodic amorphous cells with no surface, which a learned potential quenched or annealed and DFT relaxed. The learned potential PET-MAD searched the bonds, and r²SCAN+rVV10 repeated a few. The other methods are single points at its structures. A molecule H–Y splits across a bond M–X, to give M–Y and X–H. It reacts, with no second one to help it, and energies have no zero-point term. A top is a path's highest saddle, and its barrier counts from the lowest minimum found before it, inside the film. A lowest value is among the few bonds that DFT repeated, and a typical one is a mean over about three near the potential's median. Energies over the free gas include the strain of making room in a cell of fixed volume, which a surface would spare, and which can outweigh the bonds' own energies in a dense film or for a large molecule. At a metal, Y usually ends among several cations, of which M is only one and needn't be the nearest, so a film's different bonds can give much the same products. In a silicate X may have no second Si, so that the reaction there cuts no bridge between two Si. These reactions missed our thin check against measurements: the lowest energies of reaction were about 1.1 eV (530%) too low, the measured ones lay between our lowest and typical ones, and one of three orders was wrong. In small molecules all four functionals put such tops about 0.2 eV (15%) under CCSD(T)'s, so their agreement doesn't bound the error. A typical value is also unsure by about 0.2 eV (11 to 27%), from the choice of bonds. In films with a metal, a harder search moved values by up to 0.4 eV (about half their size), and a large molecule's typical ones by far more."], "agreement": {"margin": 0.1, "all methods": {"on_each_pair's_order": {"agree": 1, "disagree": 0}}, "r²SCAN against r²SCAN+rVV10": {"on_each_pair's_order": {"agree": 1, "disagree": 0}, "mean_difference": 0.235, "mean_absolute_difference_as_percent_of_the_mean_size": 13.9}, "rev-vdW-DF2 against r²SCAN+rVV10": {"on_each_pair's_order": {"agree": 1, "disagree": 0}, "mean_difference": 0.05, "mean_absolute_difference_as_percent_of_the_mean_size": 3.0}, "PBE0-D3(BJ) against r²SCAN+rVV10": {"on_each_pair's_order": {"agree": 1, "disagree": 0}, "mean_difference": 0.035, "mean_absolute_difference_as_percent_of_the_mean_size": 2.1}}}, {"quantity": "a typical barrier, in eV", "methods_and_checks": ["Plane-wave PAW DFT in VASP 6.6.1, at Γ, in periodic amorphous cells with no surface, which a learned potential quenched or annealed and DFT relaxed. The learned potential PET-MAD searched the bonds, and r²SCAN+rVV10 repeated a few. The other methods are single points at its structures. A molecule H–Y splits across a bond M–X, to give M–Y and X–H. It reacts, with no second one to help it, and energies have no zero-point term. A top is a path's highest saddle, and its barrier counts from the lowest minimum found before it, inside the film. A lowest value is among the few bonds that DFT repeated, and a typical one is a mean over about three near the potential's median. Energies over the free gas include the strain of making room in a cell of fixed volume, which a surface would spare, and which can outweigh the bonds' own energies in a dense film or for a large molecule. At a metal, Y usually ends among several cations, of which M is only one and needn't be the nearest, so a film's different bonds can give much the same products. In a silicate X may have no second Si, so that the reaction there cuts no bridge between two Si. These reactions missed our thin check against measurements: the lowest energies of reaction were about 1.1 eV (530%) too low, the measured ones lay between our lowest and typical ones, and one of three orders was wrong. In small molecules all four functionals put such tops about 0.2 eV (15%) under CCSD(T)'s, so their agreement doesn't bound the error. A typical value is also unsure by about 0.2 eV (11 to 27%), from the choice of bonds. In films with a metal, a harder search moved values by up to 0.4 eV (about half their size), and a large molecule's typical ones by far more."], "agreement": {"margin": 0.1, "all methods": {"on_each_pair's_order": {"agree": 1, "disagree": 0}}, "r²SCAN against r²SCAN+rVV10": {"on_each_pair's_order": {"agree": 1, "disagree": 0}, "mean_difference": 0.01, "mean_absolute_difference_as_percent_of_the_mean_size": 0.5}, "rev-vdW-DF2 against r²SCAN+rVV10": {"on_each_pair's_order": {"agree": 1, "disagree": 0}, "mean_difference": -0.06, "mean_absolute_difference_as_percent_of_the_mean_size": 2.9}, "PBE0-D3(BJ) against r²SCAN+rVV10": {"on_each_pair's_order": {"agree": 1, "disagree": 0}, "mean_difference": 0.01, "mean_absolute_difference_as_percent_of_the_mean_size": 1.0}}}, {"quantity": "a typical energy of reaction, in eV", "methods_and_checks": ["Plane-wave PAW DFT in VASP 6.6.1, at Γ, in periodic amorphous cells with no surface, which a learned potential quenched or annealed and DFT relaxed. The learned potential PET-MAD searched the bonds, and r²SCAN+rVV10 repeated a few. The other methods are single points at its structures. A molecule H–Y splits across a bond M–X, to give M–Y and X–H. It reacts, with no second one to help it, and energies have no zero-point term. A top is a path's highest saddle, and its barrier counts from the lowest minimum found before it, inside the film. A lowest value is among the few bonds that DFT repeated, and a typical one is a mean over about three near the potential's median. Energies over the free gas include the strain of making room in a cell of fixed volume, which a surface would spare, and which can outweigh the bonds' own energies in a dense film or for a large molecule. At a metal, Y usually ends among several cations, of which M is only one and needn't be the nearest, so a film's different bonds can give much the same products. In a silicate X may have no second Si, so that the reaction there cuts no bridge between two Si. These reactions missed our thin check against measurements: the lowest energies of reaction were about 1.1 eV (530%) too low, the measured ones lay between our lowest and typical ones, and one of three orders was wrong. In small molecules all four functionals put such tops about 0.2 eV (15%) under CCSD(T)'s, so their agreement doesn't bound the error. A typical value is also unsure by about 0.2 eV (11 to 27%), from the choice of bonds. In films with a metal, a harder search moved values by up to 0.4 eV (about half their size), and a large molecule's typical ones by far more."], "agreement": {"margin": 0.1, "all methods": {"on_each_pair's_order": {"agree": 1, "disagree": 0}}, "r²SCAN against r²SCAN+rVV10": {"on_each_pair's_order": {"agree": 1, "disagree": 0}, "mean_difference": 0.175, "mean_absolute_difference_as_percent_of_the_mean_size": 15.0}, "rev-vdW-DF2 against r²SCAN+rVV10": {"on_each_pair's_order": {"agree": 1, "disagree": 0}, "mean_difference": 0.11, "mean_absolute_difference_as_percent_of_the_mean_size": 9.4}, "PBE0-D3(BJ) against r²SCAN+rVV10": {"on_each_pair's_order": {"agree": 1, "disagree": 0}, "mean_difference": 0.075, "mean_absolute_difference_as_percent_of_the_mean_size": 8.2}}}]}